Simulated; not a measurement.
{"formula": "NaYb(CO3)2", "space_group": "Pmc2_1", "property": "magnetic ground state among collinear orders", "method": {"name": "r²SCAN", "program": "dft", "known_error": "On compounds of Ce, Yb and the actinides in our tests, it told rightly whether a magnet has a net moment or is an antiferromagnet in 29 of 41, and gave moments to 30 of 43 that have no magnetic order. Its competing phases and elements may have used any of our builds. Put on one zero, their energies agreed within 0.13 meV per atom in nine of ten, but about one magnetic run in fifty ended in another state."}, "notes": ["The moments are spins alone, and a site's is that within a sphere whose radius is about 0.4 of its atom's shortest bond.", "The values with spin–orbit coupling rest on a further run, with no atom moved and the spins started along c. All the others leave it out.", "r²SCAN binds trivalent Yb too weakly, by about 0.6 eV for each Yb atom beyond its usual error, and divalent YbCl₂ by 0.4, in our tests against measurement. It also puts Yb's filled 4f levels too high, which narrows the gap of a compound of divalent Yb or closes it.", "Beside the open 4f shell of trivalent Ce, Eu or Yb, the gap in r²SCAN usually opens at the 4f levels, and was 4 to 8 times too narrow in our tests on five oxides."], "caution": "Some of these results are doubtful; see the notes after them.", "structure": {"cell": {"a": 5.051, "b": 6.285, "c": 6.746}, "sites": [["Na", "2a", 0, 0.0341, 0], ["Yb", "2b", 0.5, 0.3612, 0.3075], ["C", "2a", 0, 0.4771, 0.9771], ["C", "2b", 0.5, 0.0792, 0.7155], ["O", "2a", 0, 0.3422, 0.3932], ["O", "2b", 0.5, 0.2658, 0.6374], ["O", "4c", 0.2251, 0.3862, 0.0115], ["O", "4c", 0.2869, 0.0213, 0.2538]], "relaxed_in": "r²SCAN", "starting_structure": "a guess, made by putting other elements into another crystal's structure, and relaxing or resizing it with learned potentials"}, "values": {"magnetic_order": "antiferromagnetic", "kind_of_order_is_decided_in_this_method": true, "net_moment_μB_per_formula_unit": 0.0, "site_moments_μB": {"Yb": [0.85, -0.85]}, "with_spin_orbit": {"sizes_of_spin_moments_μB": {"Yb": 0.78}}, "without_it_on_the_same_k_points": {"sizes_of_spin_moments_μB": {"Yb": 0.85}}, "list_of_orders": [{"order": "the ground state's order (spins opposed in none of the Yb–Yb pairs at 3.80 Å, all at 5.05 Å, none at 5.66 Å, none at 6.29 Å and all at 6.32 Å)", "energy_meV_per_magnetic_atom": -1.1}, {"order": "spins opposed in half of the Yb–Yb pairs at 3.80 Å, all at 5.05 Å, half at 5.66 Å, none at 6.29 Å and half at 6.32 Å", "energy_meV_per_magnetic_atom": -1.0}, {"order": "spins opposed in none of the Yb–Yb pairs at 3.80 Å, all at 5.05 Å, all at 5.66 Å, all at 6.29 Å and all at 6.32 Å", "energy_meV_per_magnetic_atom": -1.0}, {"order": "spins opposed in half of the Yb–Yb pairs at 3.80 Å, all at 5.05 Å, half at 5.66 Å, all at 6.29 Å and half at 6.32 Å", "energy_meV_per_magnetic_atom": -1.0}, {"order": "parallel spins", "energy_meV_per_magnetic_atom": 0}]}, "ground_state": {"method": "r²SCAN", "program": "dft", "energy_above_hull_meV_per_atom": 31}, "notes_on_the_results": {"notes": ["By their coarse meshes of k-points, the list's energies can be several meV off.", "The crystal lies 31 meV per atom above another structure of this formula, one from our own calculations in space group R-3.", "Spins are parallel out to 3.80 Å, and opposed in all of the Yb–Yb pairs at 5.05 Å and in none at 5.66 Å. The spins form alternating (100) layers, 5.1 Å apart. The pairs that O bridges at over 140° are Yb–O–Yb at 5.05 Å (154°), all opposed.", "This is the lowest state found from 13 collinear starts. The list's distances and energies, per Yb, are from rougher runs with fewer k-points, on the structure relaxed from parallel spins. With the full k-points, and relaxed only where that promised a gain, this state lies 1.1 meV per Yb below parallel spins. Relaxing this order promised next to no gain, so its structure is the one to which the parallel start relaxed. The list leaves out further states, from −1.0 up.", "The ground state's band edges weren't searched for again with spin–orbit coupling, so its gap with that may be too wide."]}}